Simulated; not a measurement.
{"formula": "CdCr2S4", "space_group": "Fd-3m", "property": "sound speeds, the Debye temperature, and rough estimates of the thermal conductivity", "method": {"name": "Christoffel's equation for sound, starting from the crystal as relaxed in rVV10", "program": "VASP 6.6.1", "run_in": "rVV10", "by_quantity": ["Debye temperature, longitudinal speed of sound, transverse speed of sound: rVV10, from the elastic constants"], "in_general": "The elastic constants, from strained cells in the ground state's own method, give the speeds and the Debye temperature. Cahill's model gives the conductivity of a glass, and Slack's formula a rough one for the crystal, with no scattering calculated and the anharmonicity guessed from Poisson's ratio. In our test on 51 measured crystals, with r²SCAN's elastic constants, Slack's was typically off by a factor of 2.6, either way. The ground state's own program gives the stresses. Our own scripts fit the elastic constants to them, and apply the published formulas."}, "values": {"longitudinal_sound_speed_of_a_polycrystal_in_km/s": 5.49, "shear_sound_speed_of_a_polycrystal_in_km/s": 2.72, "Debye_mean_of_the_sound_speeds_in_km/s": 3.03, "highest_sound_speed_in_any_direction_in_km/s": 5.79, "lowest_sound_speed_in_any_direction_in_km/s": 2.19, "acoustic_impedance_of_a_polycrystal_in_MRayl": 22.6, "Debye_temperature_from_the_elastic_constants_in_K": 333, "least_lattice_thermal_conductivity_at_300_K_by_Cahill's_model_in_W/(m_K)": 0.75, "lattice_thermal_conductivity_at_300_K_by_Slack's_formula_in_W/(m_K)": 2.1}, "structure": {"origin_choice": 2, "cell": {"a": 10.357}, "sites": [["Cd", "8a", 0.125, 0.125, 0.125], ["Cr", "16d", 0.5, 0.5, 0.5], ["S", "32e", 0.2656, 0.2656, 0.2656]], "relaxed_in": "rVV10", "starting_structure": "a measured one from the Crystallography Open Database"}, "notes_on_the_results": {"notes": ["Sound, from the elastic constants by VASP's rVV10: in a polycrystal 5.49 km/s lengthwise and 2.72 in shear, from a bulk modulus of 83.5 GPa, a shear modulus of 30.5 GPa and a density of 4.12 g/cm³. Its acoustic impedance is 22.6 MRayl.", "The three waves' speeds in km/s are 5.17, 3.15 and 3.15 along a. Over all directions they range from 2.19 to 5.79.", "Debye temperature: 333 K, from a mean speed of 3.03 km/s, which is over the single crystal's directions and weights the slowest waves most.", "Cahill's model gives 0.75 W/(m K) at 300 K for the conductivity that its lattice would have as a glass, which is roughly the least that it could have.", "Slack's formula gives 2.1 W/(m K) at 300 K, for 14 atoms in the primitive cell and a Grüneisen parameter of 2.03, which is only guessed from Poisson's ratio, 0.34. No scattering of phonons was calculated."]}, "run_times": {"this_calculation": ["The learned potential PET-OMat, finite-difference Hessian to precondition DFT's relaxation, 3 runs (14 atoms): 8 to 10 s each on 4 vCPUs (AMD EPYC), summing to 28 s.", "VASP, rVV10 relaxation in a fixed cell for the elastic constants, 3 runs (14 atoms, 6×6×6 k-mesh, spin-polarised): from 4.0 min (2 steps) to 20 min (3 steps) on 16 vCPUs (AMD EPYC), summing to 40 min.", "Together these used 11 vCPU-hours."]}}